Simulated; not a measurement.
{"material": "amorphous SiO₂/largely crystalline HfO₂ with an oxide layer of 50% Nd and 50% Sc", "family": "dipole layers between amorphous silica and largely crystalline hafnia", "design": {"dopant": "Sc", "codopant": "Nd", "share": 50}, "added_cations_1e14_per_cm2": {"Nd": 3.63, "Sc": 3.63}, "method": "Learned potentials made this structure. NEP89 quenched the two films, and PET-MAD relaxed them, and then, with every mass set to 25 u, melted the middle of the stack at 5000 K, held it at 3200 K for 4.5 ps, cooled it to 1400 K in 9 ps and then to 100 K, and relaxed it. r²SCAN in our DFT code at 500 eV (PAW, Γ point, dipole correction) then relaxed it for up to 12 steps, towards 0.12 eV/Å. Atoms tagged 0 stayed where the potentials put them, and those tagged 2 moved as one body. The undoped stacks' and crystalline oxides' values were calculated beforehand in our DFT code, with the same PAW files. A threshold shift is the vacuum step of a blank, which is the same stack with a layer of HfO₂, less this stack's. The learned potential is poor for open 4f shells, so it melted La in place of Nd, and only the DFT relaxation tells the two apart. There Nd is trivalent, with its 4f electrons held in the core, so their levels are left out of the gap.", "check_against_measurements": "This method missed its check: for six elements, differences between mean shifts were 0.32 V off, where 0.25 was allowed and predicting no change gives 0.44. That supports a large change's direction, and not its size. The other quantities are unchecked. No measured shift was compared for Nd. Measured with Sc alone, in other stacks: −0.05 V for a whole film of its oxide, with fixed charge taken out (Adachi et al., ECS Transactions 11(4), 157, 2007).", "limits": "There is no silicon channel, gate metal or fixed charge, and the layer was put at the interface by hand. The potentials have no explicit long-range electrostatics. PET-MAD's energies favour large dipoles more than r²SCAN's do, so it probably exaggerates differences between layers. The slab's free faces can set its gap. The melt's height is fixed by an assumed volume for each oxide, which the added thickness mostly repeats.", "note": "This is one small glass. Its step scatters from glass to glass by 0.6 to 1.2 V, depending on the layer, so only the mean of many is a prediction. A state's shares are as our DFT code divides it among the atoms, and another division would give other shares.", "caution": "Some of these results are doubtful; see the notes after them.", "zero_of_the_shifts": "The blank only adds HfO₂ to HfO₂, which should shift nothing, yet its vacuum step lies 0.26 ± 0.05 V from that of the stack with no layer, for an unknown cause. So the zero of these shifts is unsure by about that much, and those from the blank were mostly more negative than the measured ones.", "threshold_shift_of_all_cells_V": {"mean": -0.433, "standard_error": 0.063, "cells": 128, "mean_from_the_stack_with_no_layer": -0.168}, "r2SCAN": {"vacuum_step_hafnia_less_silica_eV": -1.041, "slab_gap_eV": 4.206, "highest_filled_state_shares": {"O": 0.95, "Si": 0.01, "Hf": 0.01, "Sc": 0.02, "Nd": 0.01}, "lowest_empty_state_shares": {"O": 0.39, "Si": 0.0, "Hf": 0.59, "Sc": 0.0, "Nd": 0.01}, "threshold_shift_V": -0.548, "largest_force_left_eV_per_angstrom": 0.059, "dopants": {"Nd": {"effective_coordination_number": 5.93, "oxygen_bond_angstrom": 2.443, "share_of_its_oxygens_on_Si": 0.39, "share_of_its_oxygens_on_Hf": 0.52}, "Sc": {"effective_coordination_number": 5.04, "oxygen_bond_angstrom": 2.087, "share_of_its_oxygens_on_Si": 0.44, "share_of_its_oxygens_on_Hf": 0.5}}, "Si_O_Si_bridges": 44, "oxygens_on_one_Si": 10, "O_O_bonds": 0}, "structure_from_the_learned_potentials": {"cell_angstrom": [10.5, 10.5, 29.0], "elements": "O Si O O Si O O O O O O O Si Si O O Si Si O O Si O O O O O O Si Si O Si Si O Si Si Si O Si O O O Si Si O O O O O Si Si O O Si Si O O O O O O Si O O O O Si O O O O Si O O O O Hf O O Hf O O O O O O O Hf O O O O O O Hf O O O O Hf O O O Hf Hf O O Hf Hf O O O O O O O O Hf O Hf O Hf Hf O Hf O Hf O Hf O Hf Hf O Hf O O Hf O Hf Hf O O Hf O Hf O O O Sc O O O O O Nd O Sc Sc Nd Sc Nd O Nd O O", "tags": "11101010001001110000010010011111101100010101111100010010000101001011001012222211221111222121212211221211112221111112122212222121211121212221121111111111111111111111", "positions_angstrom": [[1.926, 5.583, 9.642], [9.812, 8.442, 11.495], [9.167, 10.169, 11.726], [10.174, 3.996, 5.193], [6.316, 1.614, 11.705], [6.128, 1.006, 5.671], [5.754, 1.766, 10.176], [4.032, 7.667, 8.294], [0.287, 7.834, 7.509], [8.171, 8.088, 7.858], [5.877, 2.608, 12.864], [9.475, 1.37, 5.584], [5.433, 10.312, 6.565], [2.784, 4.228, 9.348], [9.859, 8.707, 9.844], [6.101, 0.049, 12.068], [9.619, 8.668, 8.258], [2.504, 10.096, 6.827], [2.319, 4.42, 5.571], [2.261, 8.677, 6.024], [0.765, 8.012, 5.964], [6.873, 6.962, 9.918], [1.303, 0.606, 6.454], [10.314, 9.224, 5.354], [5.7, 7.935, 12.111], [5.412, 8.695, 6.248], [7.575, 3.194, 5.495], [1.712, 6.648, 10.861], [4.991, 9.386, 11.814], [3.626, 4.008, 10.749], [6.987, 7.048, 11.536], [8.922, 0.939, 10.77], [10.013, 4.102, 9.851], [4.936, 7.294, 6.99], [2.739, 4.304, 12.119], [0.607, 3.043, 10.43], [6.409, 2.52, 7.797], [6.594, 1.3, 8.858], [6.242, 6.45, 7.437], [1.774, 2.942, 9.322], [8.523, 5.543, 8.417], [8.688, 2.045, 15.735], [10.264, 0.127, 6.238], [8.078, 0.856, 9.385], [10.372, 1.642, 10.644], [0.231, 8.78, 12.854], [6.749, 5.647, 12.282], [3.799, 9.565, 12.864], [9.132, 2.937, 5.901], [0.816, 5.0, 5.825], [6.099, 10.469, 8.048], [2.381, 8.025, 10.365], [6.217, 2.586, 6.172], [9.75, 4.507, 8.29], [1.242, 3.616, 11.838], [9.269, 3.171, 7.505], [0.504, 5.069, 7.423], [4.152, 6.164, 6.114], [0.719, 6.55, 5.261], [4.491, 9.447, 10.266], [3.755, 4.588, 6.344], [9.141, 3.617, 15.772], [2.544, 9.824, 8.419], [3.454, 4.271, 7.908], [8.382, 7.738, 11.914], [7.463, 6.754, 8.43], [3.408, 3.947, 13.529], [7.933, 1.988, 11.575], [3.888, 0.28, 6.424], [4.923, 3.544, 5.846], [3.369, 8.746, 9.321], [9.679, 10.195, 7.701], [9.936, 1.0, 16.138], [2.727, 2.422, 21.787], [0.001, 2.414, 21.982], [4.131, 7.664, 22.277], [2.759, 0.666, 23.738], [8.011, 0.666, 23.738], [2.253, 7.276, 16.531], [2.905, 5.42, 17.676], [10.495, 5.911, 21.986], [8.005, 4.165, 23.753], [3.625, 4.209, 19.939], [6.225, 3.127, 18.744], [2.174, 8.96, 15.463], [1.643, 0.31, 19.142], [9.378, 4.161, 22.278], [2.755, 4.163, 23.748], [0.32, 0.659, 23.797], [1.109, 2.672, 18.264], [2.718, 5.908, 21.79], [5.704, 6.003, 18.316], [7.968, 5.909, 21.792], [9.332, 5.89, 19.51], [7.978, 2.425, 21.792], [0.001, 9.409, 21.978], [8.725, 2.133, 17.973], [0.723, 5.632, 19.445], [1.468, 2.414, 23.37], [8.008, 7.662, 23.743], [7.041, 1.778, 15.975], [5.566, 7.669, 23.807], [8.913, 8.24, 16.763], [3.078, 9.357, 19.517], [4.308, 7.232, 15.919], [0.186, 7.328, 16.384], [4.131, 4.165, 22.277], [6.72, 2.417, 23.374], [5.247, 9.413, 21.985], [1.336, 0.897, 13.981], [9.38, 0.77, 20.105], [4.507, 4.053, 16.032], [7.199, 8.894, 18.02], [1.88, 5.873, 15.095], [8.781, 1.748, 14.078], [0.316, 7.662, 23.802], [4.739, 4.282, 18.088], [5.571, 0.665, 23.8], [9.383, 7.66, 22.274], [5.564, 4.165, 23.806], [8.239, 9.581, 19.652], [4.137, 0.667, 22.273], [2.756, 7.662, 23.745], [6.715, 5.914, 23.377], [5.252, 2.418, 21.984], [10.399, 1.035, 18.146], [5.244, 5.917, 21.991], [5.691, 7.653, 17.322], [2.725, 9.412, 21.789], [2.922, 10.419, 14.419], [2.583, 6.082, 19.607], [6.846, 0.567, 19.64], [1.467, 9.409, 23.37], [3.984, 0.679, 20.09], [7.977, 9.412, 21.79], [2.602, 2.174, 19.539], [0.313, 4.161, 23.804], [9.388, 0.661, 22.272], [6.718, 9.414, 23.372], [3.731, 2.402, 17.94], [8.973, 4.055, 20.16], [1.464, 5.909, 23.374], [6.716, 4.49, 14.733], [7.822, 2.404, 19.679], [7.124, 7.271, 15.943], [9.1, 7.756, 20.179], [2.561, 5.96, 12.119], [5.542, 2.652, 14.854], [4.207, 1.158, 15.324], [9.292, 8.973, 14.992], [2.067, 7.854, 18.507], [4.433, 9.25, 17.991], [3.881, 7.603, 20.225], [4.934, 5.908, 14.092], [8.713, 6.232, 17.702], [10.004, 0.067, 13.92], [8.18, 5.369, 15.898], [5.521, 0.834, 17.761], [0.088, 7.302, 14.317], [2.171, 3.774, 15.914], [9.642, 9.578, 18.12], [8.334, 4.014, 13.081], [0.204, 6.894, 11.333], [9.224, 5.895, 14.276]]}, "structure_after_r2SCAN": {"cell_angstrom": [10.5, 10.5, 29.0], "elements": "O Si O O Si O O O O O O O Si Si O O Si Si O O Si O O O O O O Si Si O Si Si O Si Si Si O Si O O O Si Si O O O O O Si Si O O Si Si O O O O O O Si O O O O Si O O O O Si O O O O Hf O O Hf O O O O O O O Hf O O O O O O Hf O O O O Hf O O O Hf Hf O O Hf Hf O O O O O O O O Hf O Hf O Hf Hf O Hf O Hf O Hf O Hf Hf O Hf O O Hf O Hf Hf O O Hf O Hf O O O Sc O O O O O Nd O Sc Sc Nd Sc Nd O Nd O O", "tags": "11101010001001110000010010011111101100010101111100010010000101001011001012222211221111222121212211221211112221111112122212222121211121212221121111111111111111111111", "positions_angstrom": [[1.899, 5.575, 9.651], [9.753, 8.457, 11.471], [9.035, 10.15, 11.636], [10.174, 3.996, 5.193], [6.242, 1.555, 11.664], [6.128, 1.006, 5.671], [5.691, 1.69, 10.14], [4.032, 7.667, 8.294], [0.287, 7.834, 7.509], [8.171, 8.088, 7.858], [5.741, 2.601, 12.733], [9.475, 1.37, 5.584], [5.433, 10.312, 6.565], [2.764, 4.226, 9.336], [9.874, 8.676, 9.835], [6.027, 0.015, 12.09], [9.619, 8.668, 8.258], [2.504, 10.096, 6.827], [2.319, 4.42, 5.571], [2.261, 8.677, 6.024], [0.765, 8.012, 5.964], [6.85, 6.997, 9.902], [1.303, 0.606, 6.454], [10.314, 9.224, 5.354], [5.646, 7.92, 12.136], [5.412, 8.695, 6.248], [7.575, 3.194, 5.495], [1.696, 6.648, 10.872], [4.906, 9.365, 11.839], [3.639, 4.011, 10.71], [6.934, 7.028, 11.521], [8.885, 0.963, 10.734], [10.013, 4.101, 9.845], [4.936, 7.294, 6.99], [2.757, 4.31, 12.074], [0.598, 3.042, 10.434], [6.409, 2.52, 7.797], [6.594, 1.3, 8.858], [6.242, 6.45, 7.437], [1.758, 2.934, 9.315], [8.523, 5.543, 8.417], [8.175, 1.937, 15.685], [10.264, 0.127, 6.238], [8.097, 0.901, 9.324], [10.342, 1.655, 10.677], [0.103, 8.817, 12.849], [6.626, 5.619, 12.203], [3.674, 9.55, 12.843], [9.132, 2.937, 5.901], [0.816, 5.0, 5.825], [6.099, 10.469, 8.048], [2.344, 8.022, 10.347], [6.217, 2.586, 6.172], [9.75, 4.507, 8.29], [1.269, 3.618, 11.82], [9.269, 3.171, 7.505], [0.504, 5.069, 7.423], [4.152, 6.164, 6.114], [0.719, 6.55, 5.261], [4.467, 9.421, 10.274], [3.755, 4.588, 6.344], [8.666, 3.509, 15.537], [2.544, 9.824, 8.419], [3.454, 4.271, 7.908], [8.352, 7.688, 11.91], [7.463, 6.754, 8.43], [3.413, 3.942, 13.483], [7.849, 1.98, 11.51], [3.888, 0.28, 6.424], [4.923, 3.544, 5.846], [3.353, 8.735, 9.319], [9.679, 10.195, 7.701], [9.496, 0.874, 15.945], [2.14, 2.438, 21.511], [-0.586, 2.429, 21.706], [3.544, 7.679, 22.001], [2.172, 0.68, 23.462], [7.424, 0.681, 23.463], [1.756, 7.26, 16.274], [2.386, 5.409, 17.439], [9.908, 5.926, 21.71], [7.418, 4.18, 23.477], [3.085, 4.213, 19.723], [5.775, 3.147, 18.461], [1.761, 9.057, 15.39], [1.136, 0.304, 18.899], [8.791, 4.176, 22.002], [2.168, 4.178, 23.472], [-0.267, 0.674, 23.521], [0.613, 2.65, 17.967], [2.131, 5.923, 21.514], [5.112, 6.1, 18.197], [7.381, 5.924, 21.516], [8.802, 5.905, 19.289], [7.391, 2.44, 21.516], [-0.586, 9.424, 21.702], [8.232, 2.082, 17.609], [0.189, 5.681, 19.188], [0.882, 2.428, 23.094], [7.421, 7.677, 23.467], [6.492, 1.711, 15.805], [4.979, 7.684, 23.531], [8.405, 8.221, 16.478], [2.586, 9.367, 19.232], [3.793, 7.236, 15.689], [-0.307, 7.361, 16.149], [3.544, 4.18, 22.001], [6.133, 2.432, 23.098], [4.66, 9.428, 21.71], [0.972, 0.967, 13.847], [8.85, 0.779, 19.81], [4.14, 4.119, 15.936], [6.693, 8.883, 17.702], [1.299, 5.85, 14.868], [8.288, 1.596, 14.007], [-0.271, 7.677, 23.526], [4.279, 4.326, 17.927], [4.984, 0.68, 23.524], [8.796, 7.675, 21.998], [4.977, 4.18, 23.53], [7.688, 9.572, 19.345], [3.55, 0.682, 21.998], [2.169, 7.677, 23.469], [6.128, 5.929, 23.102], [4.665, 2.433, 21.708], [9.942, 0.961, 17.913], [4.657, 5.932, 21.715], [5.154, 7.668, 17.084], [2.138, 9.427, 21.513], [2.522, 10.42, 14.25], [2.052, 6.107, 19.344], [6.336, 0.583, 19.308], [0.88, 9.424, 23.094], [3.454, 0.713, 19.816], [7.39, 9.427, 21.514], [2.082, 2.197, 19.285], [-0.274, 4.176, 23.528], [8.801, 0.676, 21.996], [6.131, 9.429, 23.096], [3.219, 2.467, 17.704], [8.449, 4.045, 19.874], [0.877, 5.924, 23.098], [6.31, 4.421, 14.616], [7.343, 2.38, 19.372], [6.525, 7.121, 15.655], [8.535, 7.77, 19.924], [2.605, 5.967, 12.095], [5.038, 2.734, 14.636], [3.713, 1.217, 15.184], [8.727, 8.892, 14.701], [1.571, 7.864, 18.243], [3.962, 9.301, 17.745], [3.342, 7.626, 19.968], [4.878, 6.082, 13.968], [8.2, 6.253, 17.485], [9.641, 0.048, 13.885], [7.762, 5.274, 15.757], [4.948, 0.905, 17.479], [-0.361, 7.168, 14.088], [1.841, 3.776, 15.77], [9.126, 9.532, 17.871], [7.969, 3.83, 13.1], [0.197, 6.894, 11.383], [8.789, 5.78, 14.155]]}, "notes_on_the_results": {"known_limit": "Where our DFT code holds a lanthanide's 4f shell in the core, it uses pslibrary's PAW files with an added f projector. That projector was set by agreement with VASP, so a repeat in VASP isn't wholly independent. "}, "run_times": ["melt and quench of 2 cells with the learned potential PET-MAD, 64 runs (164 atoms): 2,202 to 6,378 s each on 4 vCPUs (AMD EPYC, Intel Xeon).", "r²SCAN relaxation in our DFT code, 128 runs (164 atoms): 132 to 704 s each on 16 vCPUs (AMD EPYC, Intel Xeon).", "HSE06 single point in our DFT code, 4 runs (164 atoms): 435 to 778 s each on 16 vCPUs (AMD EPYC)."]}